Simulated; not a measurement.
{"formula": "CaLa6Mg", "space_group": "C2/m", "property": "magnetic ground state among collinear orders", "method": {"name": "r²SCAN", "program": "dft", "known_error": "On metals with no moment on V to Ni or in an f shell in our tests, it told rightly whether a magnet has a net moment or is an antiferromagnet in 4 of 7, gave moments to 7 of 18 that have no magnetic order, and made weak magnets' moments several times too large. Its competing phases and elements may have used any of our builds. Put on one zero, their energies agreed within 0.13 meV per atom in nine of ten, but about one magnetic run in fifty ended in another state."}, "notes": ["The moments are spins alone, and a site's is that within a sphere whose radius is about 0.4 of its atom's shortest bond.", "A label such as La2 counts that element's sites, in the structure's order."], "caution": "Some of these results are doubtful; see the notes after them.", "structure": {"cell": {"a": 11.85, "b": 5.222, "c": 10.484, "beta": 116}, "sites": [["Ca", "2a", 0, 0, 0], ["La", "4i", 0.2471, 0, 0.8638], ["La", "4i", 0.2497, 0, 0.3835], ["La", "4i", 0.4935, 0, 0.2577], ["Mg", "2c", 0, 0, 0.5]], "relaxed_in": "r²SCAN", "starting_structure": "a calculated one from the Alexandria database"}, "values": {"magnetic_order": "antiferromagnetic", "kind_of_order_is_decided_in_this_method": true, "net_moment_μB_per_formula_unit": 0.0, "site_moments_μB": {"La2": [0.19, -0.19], "La3": [0.1, -0.1], "Mg": [0.06, -0.06]}}, "ground_state": {"method": "r²SCAN", "program": "dft", "energy_above_hull_meV_per_atom": 65}, "notes_on_the_results": {"notes": ["By their coarse meshes of k-points, the list's energies can be several meV off.", "Spins are opposed in half of the La2–La2 pairs at 3.57 Å and in half of the La2–La3 pairs at 3.66 Å. The spins form (111) layers 1.5 to 2.4 Å apart, two up and two down. DFT often gives a metal weak moments that the real one lacks, so this one's may not be real.", "This is the lowest state found from 13 collinear starts. The list's distances and energies, per magnetic atom, are from rougher runs with fewer k-points, on the structure relaxed from parallel spins. The order that ends lowest has half of La2–La2 at 3.55 Å and all of La2–La3 at 3.62 Å opposed. With the two compared states relaxed and with the full k-points, this state lies 8.2 meV per magnetic atom below the state whose large La spins are parallel. The list leaves out further states, from −2.1 up. The atoms that count as magnetic here are 2/3 of the La.", "In its magnetic order, a distortion shifts atoms by up to 0.01 Å, which is averaged out in the structure that is given."]}}